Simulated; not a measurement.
{"formula": "Zn2MnNbO6", "space_group": "P1", "property": "effective masses", "method": {"name": "r²SCAN+U without spin–orbit coupling or phonons, as the bare bands' conductivity masses, averaged over each edge's carriers at 300 K", "program": "The DFT code and BoltzTraP2 26.3.1", "known_error": "We have no test on magnets, whose masses depend strongly on the functional and the U."}, "notes": ["A carrier's mass is the harmonic mean over directions.", "The distance to the next band is the least at one k-point, among the states within 0.1 eV of the edge.", "The moments are held in their order, which a real crystal may have lost at 300 K. Another order, even of nearly the same energy, can halve or double a heavy mass.", "Values are capped at 50 mₑ. A heavier mass is only rough, and the interpolation's noise can make it far too light.", "These masses can depend strongly on the U, and with the same U two codes differed by a quarter in one of our tests. Real carriers in such a crystal may hop as small polarons, which are left out.", "The remaining notes are on the crystal's structure and ground state.", "In our tests on oxides, the gap in r²SCAN with a U missed measured ones by 0.5 eV on average, and was about as often too wide as too narrow.", "r²SCAN+U can choose the wrong magnetic order, or give one to a crystal that really has none."], "caution": "Some of these results are doubtful; see the notes after them.", "values": {"electron_mass_mₑ": 1.2, "electron_masses_by_direction_mₑ": {"at 12° from c": 0.7, "at 12° from a": 0.95, "normal to the ac plane": "over 50"}, "electron_density_of_states_mass_mₑ": 2.5, "effective_density_of_conduction_states_at_300_K_per_cm3": 1e+20, "distance_to_the_next_conduction_band_of_its_spin_eV": 1.27, "hole_mass_mₑ": 2.0, "hole_masses_by_direction_mₑ": {"at 11° from the normal to the ac plane": 0.94, "at 16° from [11−1]": 3.7, "at 16° from [101]": 5.5}, "hole_density_of_states_mass_mₑ": 2.3, "effective_density_of_valence_states_at_300_K_per_cm3": 8.8e+19, "distance_to_the_next_valence_band_of_its_spin_eV": 0.59}, "structure": {"cell": {"a": 5.066, "b": 5.185, "c": 5.403, "alpha": 62.92, "beta": 89.65, "gamma": 61.91}, "sites": [["Zn", "1a", 0, 0, 0], ["Zn", "1a", 0.4944, 0.0283, 0.4439], ["Mn", "1a", 0.7717, 0.4645, 0.3104], ["Nb", "1a", 0.2661, 0.4702, 0.799], ["O", "1a", 0.0295, 0.5799, 0.0854], ["O", "1a", 0.193, 0.9185, 0.6277], ["O", "1a", 0.3732, -0.0064, 0.0918], ["O", "1a", 0.544, 0.3108, 0.5809], ["O", "1a", 0.6653, 0.2979, 0.1014], ["O", "1a", 0.897, 0.579, 0.573]], "relaxed_in": "r²SCAN+U (U = 1.7 eV on Mn)", "starting_structure": "a calculated one from the Alexandria database"}, "ground_state": {"method": "r²SCAN+U", "program": "dft", "energy_above_hull_meV_per_atom": 65, "magnetic_order": "antiferromagnetic"}, "notes_on_the_results": {"notes": ["Electrons: 0.70 mₑ at 12° from c, 0.95 at 12° from a and 630 normal to the ac plane, with a harmonic mean of 1.21. Their density-of-states mass, with all bands and valleys, is 2.54 mₑ. At the edge's own wavevector, the next band of its spin lies 1.35 eV higher. Among the states within 0.1 eV of the edge, that vertical distance falls to about 1.27 eV.", "The gap of these bands, 1.28 eV, is well under HSE06's, 2.63, but HSE06 can overstate the gaps of such compounds, so either may be the nearer.", "The magnetic cell is twice as large as the crystal's primitive cell. That folds the bands, so the next band can be the same one, brought from another wavevector."]}, "run_times": {"this_property": ["r²SCAN+U single point with band energies, 6 runs (20 atoms, 192 k-points, spin-polarised): from 32 s (bands at 1 k-point) to 1.9 min (bands at 320 k-points) on 16 vCPUs (AMD EPYC), summing to 8.1 min.", "BoltzTraP2, band interpolation and Boltzmann transport (20 atoms, 4 bands, 657 irreducible k-points): 11 s on 4 vCPUs (AMD EPYC).", "Together these used 2.2 vCPU-hours."]}}